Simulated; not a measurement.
{"formula": "Ba2CoNbO6", "space_group": "I4/mmm", "property": "relaxed structure and formation energy", "method": {"name": "r²SCAN+U (U = 2.3 eV on Co)", "program": "dft", "known_error": "On oxides and halides with a U in our tests, it missed measured formation enthalpies by 0.03 eV per atom and volumes by 1% on average. Its competing phases and elements may have used any of our builds. Put on one zero, their energies agreed within 0.13 meV per atom in nine of ten, but about one magnetic run in fifty ended in another state."}, "notes": ["A learned potential took the relaxation's first steps, and DFT finished it. No distortion of lower symmetry was looked for, except any that an order of spins or orbitals brings, so the crystal may be unstable against one.", "The hull is built from a list of measured and predicted phases of these elements, in the same method. Most of those were relaxed by a learned potential and then loosely by DFT, which in a few left the potential's cell as it was.", "The energies of the metals with a U, and of O₂, F₂ and Cl₂, each have a shift that is fitted to measured formation enthalpies.", "A label such as O1 counts that element's sites, in the structure's order.", "The formation energy is relative to bcc Ba, Co's fitted energy, bcc Nb and O₂'s fitted energy.", "Its gap is called direct or indirect in the zone of the magnetic cell, which is twice as large as the crystal's primitive cell and folds its bands.", "In our tests on oxides, the gap in r²SCAN with a U missed measured ones by 0.5 eV on average, and was about as often too wide as too narrow.", "r²SCAN+U can choose the wrong magnetic order, or give one to a crystal that really has none.", "With a U, an order of the d orbitals can distort a crystal far more than it really does."], "caution": "Some of these results are doubtful; see the notes after them.", "values": {"formation_energy_eV_per_atom": -2.763, "energy_above_hull_meV_per_atom": 27, "band_gap_eV": 1.51, "gap_is_direct": false, "least_direct_gap_eV": 1.54, "density_g_per_cm3": 6.51, "volume_Å3_per_atom": 13.32, "magnetic_order": "antiferromagnetic", "kind_of_order_is_decided_in_this_method": false, "net_moment_μB_per_formula_unit": 0.0, "dimensions_of_bonding": 3, "is_polar": false, "nearest_neighbours_Å": {"Co–O": 1.91, "Nb–O": 1.98, "Ba–O": 2.85}, "neighbours": {"Ba": "12 O (8 at 2.85 and 4 at 2.91 Å) [BaO₁₂ cuboctahedron]", "Co": "6 O (2 at 1.91 and 4 at 2.13 Å) [CoO₆ octahedron, uneven bonds]", "Nb": "6 O (4 at 1.98 and 2 at 2.04 Å) [NbO₆ octahedron]", "O1": "1 Co at 1.91 Å, 1 Nb at 2.04 Å (Co–O–Nb 180°) and 4 Ba at 2.91 Å", "O2": "1 Nb at 1.98 Å, 1 Co at 2.13 Å (Nb–O–Co 180°) and 4 Ba at 2.85 Å"}, "shortest_distances_of_other_pairs_Å": {"Ba–Co": 3.51, "Ba–Nb": 3.51, "Ba–Ba": 3.94, "Co–Nb": 3.94}, "lowest_mixture_of_other_formulas": [{"formula": "Ba3CoNb2O9", "space_group": "P-3m1", "share_of_atoms": 0.75, "formation_energy_eV_per_atom": -3.058, "structure_is_from": "the Materials Project"}, {"formula": "BaCoO3", "space_group": "P6_3/mmc", "share_of_atoms": 0.25, "formation_energy_eV_per_atom": -1.956, "structure_is_from": "the Materials Project"}], "energy_above_that_mixture_meV_per_atom": 19}, "structure": {"cell": {"a": 5.812, "c": 7.888}, "sites": [["Ba", "4d", 0, 0.5, 0.25], ["Co", "2a", 0, 0, 0], ["Nb", "2b", 0, 0, 0.5], ["O", "4e", 0, 0, 0.2416], ["O", "8h", 0.259, 0.259, 0]], "relaxed_in": "r²SCAN+U (U = 2.3 eV on Co)", "before_relaxation": {"source": "a calculated one from the Materials Project", "space_group": "Fm-3m", "cell": {"a": 8.056}, "sites": [["Ba", "8c", 0.25, 0.25, 0.25], ["Co", "4a", 0, 0, 0], ["Nb", "4b", 0.5, 0.5, 0.5], ["O", "24e", 0.2476, 0, 0]]}}, "notes_on_the_results": {"notes": ["The crystal's relaxation began in space group Fm-3m with 10 atoms in the primitive cell, and didn't keep that symmetry.", "Through its 12 O, Ba shares faces with 6 Ba, 4 Co and 4 Nb, and corners with 12 Ba. Through its 6 O, Co shares faces with 8 Ba, and corners with 6 Nb. Through its 6 O, Nb shares faces with 8 Ba, and corners with 6 Co.", "The crystal lies 27 meV per atom above another structure of this formula, one built by analogy with a form of Ba₂CrNbO₆, in space group P6_3/mmc. That structure has a formation energy of −2.791 eV per atom and 13.1 Å³ per atom, and is listed with 40 atoms in its primitive cell. On its own mesh of k-points, that structure's gap is 2.7 eV in r²SCAN+U.", "Occupations of the d shells' natural orbitals, out of 1 for each spin, with U = 2.3 eV on Co: Co, majority 1.00 × 3, 0.99 × 2 and minority 1.00, 0.37, 0.20, 0.17 × 2.", "The electrons with a U may settle in several states, and this is the lowest that a search found in this cell. The orbitals with a U have less symmetry than the starting structure, and the atoms were free to follow."]}, "run_times": {"relaxation_and_ground_state": ["The learned potential PET-OMat, first guess at the structure, which DFT may not use (10 atoms): 14 s on 4 vCPUs (AMD EPYC).", "r²SCAN+U single point (10 atoms, 4×4×4 k-mesh, spin-polarised): 10 s on 4 vCPUs (AMD EPYC).", "r²SCAN+U search for the lowest filling of the orbitals, 3 runs (spin-polarised, light settings): from 17 s (20 atoms, 15 k-points) to 83 s (10 atoms, 3×3×3 k-mesh) on 4 vCPUs (AMD EPYC), summing to 2.4 min.", "r²SCAN+U single point, 15 runs: from 8 s (10 atoms, 48 k-points, light settings) to 22 s (20 atoms, 32 k-points, spin-polarised, light settings) on 4 vCPUs (AMD EPYC), summing to 3.5 min.", "r²SCAN+U single point, 2 runs (20 atoms, spin-polarised): 12 s (150 k-points) and 24 s (192 k-points) on 16 vCPUs (AMD EPYC).", "r²SCAN+U relaxation, 2 runs (10 atoms): 17 s (4×4×4 k-mesh, 7 steps) and 34 s (5×5×5 k-mesh, spin-polarised, 6 steps) on 4 vCPUs (AMD EPYC).", "r²SCAN+U relaxation, 4 runs (spin-polarised): from 10 s (10 atoms, 5×5×5 k-mesh, 3 steps) to 22 s (20 atoms, 150 k-points, 4 steps) on 16 vCPUs (AMD EPYC), summing to 60 s.", "r²SCAN+U single point with band energies, 2 runs (20 atoms, 192 k-points, spin-polarised): 26 s (bands at 25 k-points) and 39 s (bands at 88 k-points) on 16 vCPUs (AMD EPYC).", "Together these used 71 vCPU-minutes."]}}